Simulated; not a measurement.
{"formula": "NbRuPtCu", "space_group": "Pmmm", "property": "orbital make-up of the electronic states", "method": {"name": "r²SCAN, with Löwdin's projections of the states", "program": "our DFT code", "known_error": "In our tests on 61 crystals, our DFT code and VASP agreed within 0.05 eV on a centre and 1 point on a share nine times in ten, but another choice of orbitals often changes a share by 10 to 60% of itself, and typically moves a centre by 0.1 eV, or by 0.3 for an early metal's d and 0.7 for a metal's p."}, "notes": ["Our DFT code projects the states on free atoms' orbitals, made orthogonal by Löwdin's method, and our own script averages over energy, so counts and shares are approximate.", "A shell's centre is the mean energy of the middle 80% of its filled states, over all its element's atoms, and its marks are the means around their 10% and 90% points. Its count includes its share of the bonds, so a formally empty shell has one too.", "Energies are from the Fermi level, and states are counted down to −12 eV, or −17 for Nb 4d. A shell may have gaps between its marks, so its centre is a mean and needn't be a level. Weight in a distant band can pull a mark far out, and the centre too.", "Densities of states are of both spins, and are converged to about 5%, except beside narrow peaks and in dips. Those at the Fermi level are averaged over about 0.1 eV, so beside a steep edge they take in its tail.", "The rest of the states lies in shells that aren't named, such as most elements' outer s, or in no orbital, as between the atoms. Most metals' empty p shells aren't projected on, so their neighbours' counts and shares take in part of that weight.", "These states are calculated without spin–orbit coupling, which would split Pt 5d."], "values": {"filled_shells": {"Nb 4d": {"electrons_per_atom": 4.1, "centre_eV": -3.71, "lower_mark_eV": -6.2, "upper_mark_eV": -1.2}, "Ru 4d": {"electrons_per_atom": 7.4, "centre_eV": -2.82, "lower_mark_eV": -5.5, "upper_mark_eV": -0.9}, "Pt 5d": {"electrons_per_atom": 8.9, "centre_eV": -4.27, "lower_mark_eV": -5.9, "upper_mark_eV": -1.7}, "Cu 3d": {"electrons_per_atom": 9.7, "centre_eV": -3.31, "lower_mark_eV": -5.0, "upper_mark_eV": -1.9}}, "states_at_the_fermi_level_per_eV_per_atom": 0.21, "mean_states_per_eV_per_atom_in_ranges_from_the_fermi_level": {"−1.5 to 0 eV": 0.68, "−0.3 to 0 eV": 0.17, "0 to 0.3 eV": 0.34, "0 to 1.5 eV": 0.87}, "shares_at_the_fermi_level_percent": {"Nb 4d": 49, "Ru 4d": 19, "Pt 5d": 12, "Cu 3d": 7, "the rest": 12}, "states_at_the_fermi_level_per_eV_per_atom_of_its_element": {"Nb 4d": 0.42, "Ru 4d": 0.16, "Pt 5d": 0.1, "Cu 3d": 0.061}}, "structure": {"cell": {"a": 3.608, "b": 3.836, "c": 4.158}, "sites": [["Nb", "1a", 0, 0, 0], ["Ru", "1f", 0.5, 0.5, 0], ["Pt", "1d", 0.5, 0, 0.5], ["Cu", "1g", 0, 0.5, 0.5]], "relaxed_in": "r²SCAN", "starting_structure": "a calculated one from the Alexandria database"}, "ground_state": {"method": "r²SCAN", "program": "our DFT code", "energy_above_hull_meV_per_atom": 60, "magnetic_order": "none"}, "notes_on_the_results": {"notes": ["Within 1.5 eV of the Fermi level the density of states, per eV and atom and averaged over about 0.1 eV, is highest (1.26) at +1.45 eV. Within 1.5 eV of the Fermi level it is lowest (0.17) at −0.20 eV."]}, "run_times": {"this_property": ["Our DFT code, r²SCAN single point with density of states (4 atoms, 810 k-points, 4,896-point k-mesh for the density of states): 30 s on 4 vCPUs (AMD EPYC)."]}}